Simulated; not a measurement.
{"formula": "V2AsN", "space_group": "P6_3/mmc", "property": "Bader charges", "method": {"name": "r²SCAN, with Bader's analysis of the density", "program": "our DFT code", "known_error": "In our tests on over 100 crystals, our DFT code's and VASP's mean charges of an element differed by 0.01 e in the median, and by about 0.3 e at most, in perchlorates, where our DFT code's match a calculation with all the electrons."}, "notes": ["A Bader charge is not an oxidation state: in a salt it's usually smaller, and in an alloy it also counts how the atoms share the space.", "Our own script averages the atoms' charges, and gives any maximum of the density on a bond between two like atoms of a non-metal or metalloid to those atoms.", "Electrons between the atoms, as in an electride, count as an atom's unless the density has a maximum there.", "The remaining notes are on the crystal's structure and ground state.", "r²SCAN can give a metal moments that are too large, or that the real one lacks, and can choose the wrong order."], "structure": {"cell": {"a": 3.108, "c": 11.43}, "sites": [["V", "4f", "1/3", "2/3", 0.5877], ["As", "2c", "1/3", "2/3", 0.25], ["N", "2a", 0, 0, 0]], "relaxed_in": "r²SCAN", "starting_structure": "a calculated one from the Open Quantum Materials Database"}, "values": {"mean_charges_e": {"V": 1.35, "As": -0.96, "N": -1.74}, "mean_basin_volumes_Å3": {"V": 8.9, "As": 19.4, "N": 10.5}}, "ground_state": {"method": "r²SCAN", "program": "our DFT code", "energy_above_hull_meV_per_atom": 145, "magnetic_order": "antiferromagnetic"}, "run_times": {"this_property": ["Our DFT code, r²SCAN single point with Bader charges (8 atoms, 1,280 k-points, spin-polarised): 2.2 min on 4 vCPUs (Intel Xeon)."]}}